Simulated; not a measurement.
{"formula": "PbPtBr6", "space_group": "C2/c", "property": "phonon spectrum", "method": {"name": "harmonic phonons by finite displacements in r²SCAN+rVV10", "program": "Our DFT code for the forces and phonopy 4.13 for the interpolation, with our own scripts for the force constants and sums", "known_error": "In our tests of r²SCAN, 11 of 136 crystals with a measured structure had an imaginary mode, and in 7 crystals whose lowest mode was at 20i to 73i cm⁻¹, VASP's lay within 9 cm⁻¹ of it."}, "notes": ["The force constants are from frozen waves at 6 distinct wavevectors, on a superlattice that is at least 13 Å across.", "The LO–TO splitting is from Born charges and ε∞ found by perturbation theory in our DFT code with r²SCAN.", "The optical frequencies at Γ are without the shift of the longitudinal modes.", "The zone's boundary is listed only where a wave doubles the cell.", "The dispersion's lines are in the reciprocal axes of the conventional cell, and run from Γ up to the wave that doubles the primitive cell. A point with * is interpolated, which is least sure for the lowest branches, and can make a real mode imaginary. At ζ = 0 the longitudinal modes have their shift for that direction.", "A negative frequency is an imaginary one.", "Wavevectors q are in the reciprocal axes of the conventional cell.", "The vibrations are calculated without spin–orbit coupling, which can shift them with such heavy atoms.", "The remaining notes are on the crystal's structure and ground state.", "In our tests on compounds of Rh, Ir, Pd, Pt or Au with oxygen or a halogen, the gap in r²SCAN+rVV10 was typically 30 to 50% narrower than HSE06's, which may itself be too wide.", "With spin–orbit coupling a gap in r²SCAN+rVV10 is usually too narrow, so it needn't be nearer the real one than the gap without."], "caution": "Some of these results are doubtful; see the notes after them.", "structure": {"cell": {"a": 9.755, "b": 9.162, "c": 10.608, "beta": 88.06}, "sites": [["Pb", "4e", 0, 0.0713, 0.25], ["Pt", "4c", 0.25, 0.25, 0], ["Br", "8f", 0.0109, 0.3162, 0.0642], ["Br", "8f", 0.1988, 0.2798, 0.7738], ["Br", "8f", 0.1866, 0.0115, 0.4974]], "relaxed_in": "r²SCAN+rVV10", "starting_structure": "a calculated one from the Alexandria database"}, "values": {"has_imaginary_modes": true, "most_imaginary_frequency_cm-1": -19, "most_imaginary_at": "Γ", "highest_frequency_cm-1": 240, "optical_frequencies_at_gamma_cm-1": [-19, 19, 33, 34, 36, 40, 40, 44, 52, 54, 61, 70, 74, 80, 87, 88, 93, 95, 95, 105, 106, 108, 109, 110, 110, 124, 126, 126, 128, 139, 140, 144, 148, 187, 187, 189, 193, 207, 212, 228, 229, 231, 233, 237, 237], "highest_longitudinal_frequency_at_gamma_cm-1": 240, "frequencies_at_zone_boundary_cm-1": {"q = (0, 0, 1/2)": [11, 11, 17, 17, 27, 27, 37, 37, 42, 42, 50, 50, 54, 54, 77, 77, 87, 87, 90, 90, 97, 97, 105, 105, 108, 108, 112, 112, 124, 124, 127, 127, 139, 139, 147, 147, 187, 187, 191, 191, 209, 209, 229, 229, 234, 234, 237, 237], "q = (1/2, 1/2, 1/2)": [13, 25, 28, 30, 32, 34, 38, 39, 44, 48, 49, 52, 56, 59, 63, 68, 78, 85, 89, 89, 96, 101, 105, 106, 106, 109, 113, 113, 118, 120, 127, 129, 134, 140, 142, 152, 188, 188, 191, 191, 209, 209, 228, 229, 230, 232, 240, 240], "q = (1/2, 1/2, 0)": [21, 23, 25, 28, 29, 38, 40, 41, 42, 47, 49, 49, 56, 56, 63, 70, 78, 84, 88, 89, 96, 103, 104, 106, 109, 111, 111, 114, 119, 120, 127, 128, 134, 139, 142, 152, 188, 188, 191, 191, 209, 209, 229, 229, 233, 233, 238, 238], "q = (1, 0, 0)": [23, 24, 30, 35, 39, 40, 41, 41, 44, 48, 50, 54, 54, 57, 60, 69, 78, 84, 91, 91, 100, 103, 103, 104, 108, 111, 112, 114, 120, 122, 126, 128, 129, 138, 142, 150, 188, 188, 191, 194, 207, 209, 229, 230, 233, 234, 236, 237], "q = (1, 0, 1/2)": [28, 28, 33, 33, 38, 38, 43, 43, 47, 47, 52, 52, 54, 54, 61, 61, 79, 79, 90, 90, 103, 103, 106, 106, 109, 109, 112, 112, 124, 124, 126, 126, 130, 130, 147, 147, 189, 189, 192, 192, 208, 208, 230, 230, 234, 234, 236, 236]}, "dispersion_cm-1": {"(ζ, 0, 0)": {"ζ = 0": [-19, 0, 0, 0, 26, 33, 34, 36, 40, 44, 47, 54, 61, 70, 70, 74, 81, 87, 88, 93, 95, 95, 105, 106, 108, 109, 110, 110, 124, 126, 126, 128, 139, 141, 144, 148, 187, 187, 189, 193, 207, 212, 229, 230, 232, 233, 237, 237], "ζ = 1/2*": [-10, 21, 28, 33, 36, 38, 41, 41, 42, 47, 47, 55, 56, 56, 66, 70, 81, 83, 89, 90, 97, 100, 103, 105, 106, 110, 111, 113, 121, 126, 127, 129, 133, 138, 144, 148, 188, 189, 189, 194, 207, 211, 230, 231, 232, 232, 236, 237], "ζ = 1": [23, 24, 30, 35, 39, 40, 41, 41, 44, 48, 50, 54, 54, 57, 60, 69, 78, 84, 91, 91, 100, 103, 103, 104, 108, 111, 112, 114, 120, 122, 126, 128, 129, 138, 142, 150, 188, 188, 191, 194, 207, 209, 229, 230, 233, 234, 236, 237]}, "(0, ζ, 0)": {"ζ = 0": [-19, 0, 0, 0, 19, 34, 36, 38, 40, 40, 51, 52, 54, 61, 72, 74, 80, 87, 88, 93, 95, 95, 105, 106, 108, 109, 110, 112, 124, 126, 127, 128, 139, 140, 144, 149, 187, 187, 189, 193, 207, 212, 228, 229, 231, 233, 237, 240], "ζ = 1/2*": [-8, 23, 27, 28, 34, 36, 38, 41, 45, 46, 46, 54, 56, 57, 64, 67, 80, 86, 86, 89, 99, 100, 104, 107, 109, 111, 112, 115, 122, 124, 125, 126, 130, 139, 143, 151, 188, 189, 191, 192, 208, 210, 229, 230, 232, 234, 237, 238], "ζ = 1": [23, 24, 30, 35, 39, 40, 41, 41, 44, 48, 50, 54, 54, 57, 60, 69, 78, 84, 91, 91, 100, 103, 103, 104, 108, 111, 112, 114, 120, 122, 126, 128, 129, 138, 142, 150, 188, 188, 191, 194, 207, 209, 229, 230, 233, 234, 236, 237]}, "(0, 0, ζ)": {"ζ = 0": [-19, 0, 0, 0, 25, 33, 34, 36, 40, 40, 44, 54, 61, 70, 74, 75, 86, 87, 88, 93, 95, 97, 105, 106, 108, 109, 110, 110, 124, 126, 126, 129, 139, 142, 144, 148, 187, 187, 189, 193, 207, 212, 229, 229, 233, 233, 237, 239], "ζ = 1/4*": [-14, 9, 12, 20, 22, 28, 34, 38, 41, 42, 46, 52, 58, 62, 76, 76, 86, 87, 89, 92, 95, 97, 105, 105, 108, 109, 111, 111, 124, 125, 126, 128, 139, 141, 146, 148, 187, 187, 190, 193, 208, 211, 229, 229, 233, 234, 237, 238], "ζ = 1/2": [11, 11, 17, 17, 27, 27, 37, 37, 42, 42, 50, 50, 54, 54, 77, 77, 87, 87, 90, 90, 97, 97, 105, 105, 108, 108, 112, 112, 124, 124, 127, 127, 139, 139, 147, 147, 187, 187, 191, 191, 209, 209, 229, 229, 234, 234, 237, 237]}}, "density_of_states": {"bin_width_cm-1": 20, "percent_of_modes": [2, 11, 15, 6, 10, 15, 12, 4, 0, 8, 4, 12], "percent_imaginary": 0.4}, "mean_frequency_cm-1": null, "zero_point_energy_meV_per_atom": null, "vibrational_entropy_J_per_K_mol_atoms": null, "isochoric_heat_capacity_J_per_K_mol_atoms": null}, "ground_state": {"method": "r²SCAN+rVV10", "program": "our DFT code", "energy_above_hull_meV_per_atom": 7, "magnetic_order": "none"}, "notes_on_the_results": {"notes": ["There are imaginary modes at 1 of the 6 wavevectors that were calculated. The lowest calculated mode is 19i cm⁻¹ at Γ. It has 52% of its kinetic energy on Br and 48% on Pb. So the crystal would probably distort at 0 K, unless zero-point motion prevents it. Heat can make such a structure stable, which harmonic phonons can't show.", "The sums over the modes don't count as values, since they need every mode to be real. With every imaginary mode, which is 0.4% of all, taken as a real one of the same size, the sums over the zone give a mean frequency of 115 cm⁻¹, a zero-point energy of 21.3 meV per atom, and at 298 K an entropy of 45.6 and a heat capacity of 24.1 J/(K·mol of atoms). The lowest gap in the spectrum runs from 152 to 187 cm⁻¹.", "The remaining notes are on the crystal's structure and ground state.", "The crystal's relaxation moved far from the starting structure.", "The crystal lies 7 meV per atom above another structure of this formula, one from our own calculations in space group P4_2/m."]}, "run_times": {"this_property": ["Our DFT code, r²SCAN+rVV10 single point, 118 runs: from 7 s (16 atoms, 64 k-points) to 47 s (32 atoms, 32 k-points) on 16 vCPUs, summing to 38 min.", "Our DFT code, r²SCAN DFPT permittivity and Born charges with their ground state (16 atoms, 32 k-points, further k-points of its own for the field's response): 33 s on 4 vCPUs (AMD EPYC 9R45).", "phonopy, phonon spectrum and thermal properties from given force constants (16 atoms): 4 s on 4 vCPUs (AMD EPYC).", "phonopy, phonon density of states from given force constants (16 atoms): 3 s on 4 vCPUs (AMD EPYC).", "phonopy, phonon dispersion from given force constants (16 atoms): 2 s on 4 vCPUs (AMD EPYC).", "Together these used 10 vCPU-hours."]}}